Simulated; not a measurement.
{"formula": "Sr2CaMoO6", "space_group": "C2/m", "property": "Bader charges", "method": {"name": "r²SCAN, with Bader's analysis of the density", "program": "our DFT code", "known_error": "In our tests on over 100 crystals, our DFT code's and VASP's mean charges of an element differed by 0.01 e in the median, and by about 0.3 e at most, in perchlorates, where our DFT code's match a calculation with all the electrons."}, "notes": ["A Bader charge is not an oxidation state: in a salt it's usually smaller, and in an alloy it also counts how the atoms share the space.", "Our own script averages the atoms' charges, and gives any maximum of the density on a bond between two like atoms of a non-metal or metalloid to those atoms.", "The remaining notes are on the crystal's structure and ground state.", "The gap in r²SCAN is typically 20 to 30% too narrow, by our tests."], "structure": {"cell": {"a": 9.947, "b": 5.778, "c": 5.852, "beta": 124.75}, "sites": [["Sr", "4i", 0.2472, 0, 0.734], ["Ca", "2a", 0, 0, 0], ["Mo", "2d", 0, 0.5, 0.5], ["O", "4i", 0.2755, 0, 0.1862], ["O", "8j", 0.0505, 0.2669, 0.3255]], "relaxed_in": "r²SCAN", "starting_structure": "a calculated one from the Open Quantum Materials Database"}, "values": {"mean_charges_e": {"Sr": 1.64, "Ca": 1.56, "Mo": 2.89, "O": -1.29}, "mean_basin_volumes_Å3": {"Sr": 16.9, "Ca": 10.9, "Mo": 8.3, "O": 14.2}}, "ground_state": {"method": "r²SCAN", "program": "our DFT code", "energy_above_hull_meV_per_atom": 10, "magnetic_order": "none"}, "notes_on_the_results": {"notes": ["The remaining notes are on the crystal's structure and ground state.", "The crystal's relaxation began in space group P-1 with 10 atoms in the primitive cell, and ended within 0.03 Å of the higher symmetry of space group C2/m.", "The crystal lies 10 meV per atom above another structure of this formula, a measured one (COD 1536764) in space group P2_1/c."]}, "run_times": {"this_property": ["Our DFT code, r²SCAN single point with Bader charges (10 atoms, 7×7×7 k-mesh): 11 s on 16 vCPUs (Intel Xeon)."]}}